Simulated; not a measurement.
{"formula": "C5H12N2O3", "space_group": "P2/c", "property": "refractive index and optical absorption", "method": {"name": "r²SCAN+rVV10 by independent particles, moved to HSE06's gap, without excitons, local fields, phonons or spin–orbit coupling", "program": "dft", "known_error": "In our tests on three crystals of molecules or rare-gas atoms the refractive index was 6 to 9% too high, partly because their relaxed cells are denser than the measured ones."}, "notes": ["The onsets rest on HSE06's gap, which is too narrow in such crystals, and leave out excitons, which lower a real edge and so take back much of that error, or reverse it. In our two tests, that gap lay 0.3 and 0.4 eV above the measured edge of absorption.", "Coordinates of k are in the reciprocal axes of the conventional cell.", "The remaining notes are on the crystal's structure and ground state.", "In a crystal of molecules, the gap in r²SCAN+rVV10 was typically 35 to 45% narrower than by G₀W₀ in our tests."], "values": {"refractive_index_at_long_wavelengths": 1.56, "electronic_permittivity": 2.44, "refractive_index_at_589_nm": 1.57, "refractive_index_at_589_nm_by_polarisation": {"at 39° from c": 1.53, "at 32° from a": 1.58, "along b": 1.61}, "birefringence_at_long_wavelengths": 0.069, "birefringence_at_589_nm": 0.073, "abbe_number": 65, "onset_of_direct_absorption_at_1_per_μm_eV": 7.26, "onset_above_band_gap_eV": 0.3, "onset_of_direct_absorption_at_10_per_μm_eV": 7.36, "direct_absorption_at_589_nm_per_μm": 0, "efficiency_of_an_ideal_solar_cell_0.5_μm_thick_by_direct_absorption_percent": 0.0}, "structure": {"cell": {"a": 6.727, "b": 4.474, "c": 11.807, "beta": 96.16}, "sites": [["C", "2e", 0, 0.1329, 0.25], ["C", "4g", 0.2916, 0.4948, 0.9762], ["C", "4g", 0.4315, 0.44, 0.8865], ["H", "4g", 0.1281, 0.2501, 0.6947], ["H", "4g", 0.1552, 0.3634, 0.9585], ["H", "4g", 0.2308, 0.0956, 0.1547], ["H", "4g", 0.2516, 0.2669, 0.4782], ["H", "4g", 0.3659, 0.4758, 0.3044], ["H", "4g", 0.461, 0.1992, 0.8797], ["O", "2e", 0, 0.4123, 0.25], ["O", "4g", 0.3834, 0.4058, 0.0858], ["N", "4g", 0.1273, 0.0233, 0.6916]], "relaxed_in": "r²SCAN+rVV10", "starting_structure": "a measured one from the Crystallography Open Database"}, "ground_state": {"method": "r²SCAN+rVV10", "program": "dft", "energy_above_hull_meV_per_atom": 152, "magnetic_order": "none"}, "notes_on_the_results": {"notes": ["Every transition is moved up by 1.23 eV, which makes the least direct gap 7.26 eV, as in HSE06. The band gap in HSE06 is 6.96 eV, and without phonons nothing is absorbed between the two.", "The transition across r²SCAN+rVV10's least direct gap, at a point near k = (0, 0.34, 0), is weak: its Kane energy 2|p|²/m is 0.60 eV, as a mean over polarisations. That is summed over the 2 transitions within about 0.03 eV of the lowest. The first transition at that point whose mean Kane energy is 1 eV or more lies 0.93 eV higher. But absorption is strong just above that gap, so the transition across the least direct gap doesn't describe the edge.", "The polarisations' onsets lie close together: their spread, from where one reaches 1 per μm to where all do, is 0.05 eV.", "Up to 14 eV, the mean ε₂, smoothed by 0.1 eV, has peaks of 2.4 at 8.2 eV and 1.7 at 11.4 eV.", "The remaining notes are on the crystal's structure and ground state.", "Its volume ends 6% smaller than in the measured structure from which it began. The calculation leaves out thermal and zero-point expansion."]}, "run_times": {"this_property": ["HSE06 single point with band energies (44 atoms, 18 k-points, bands at 6 k-points): 18 s on 16 vCPUs (AMD EPYC).", "r²SCAN+rVV10 single point with independent-particle optics (44 atoms, 60 k-points, 30-point k-mesh for the optics, 160 bands, k·p interpolation between the k-points): 21 s on 16 vCPUs (AMD EPYC).", "r²SCAN+rVV10 single point with independent-particle optics (44 atoms, 60 k-points, 1 k-point for the optics, 71 empty bands): 14 s on 16 vCPUs (AMD EPYC).", "Together these used 14 vCPU-minutes."]}}